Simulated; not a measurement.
{"formula": "PaVCl6", "space_group": "C2/m", "property": "magnetic ground state among collinear orders", "method": {"name": "r²SCAN+U+rVV10 (U = 1 eV on V)", "program": "dft", "known_error": "On oxides and halides with a U in our tests, it told rightly whether a magnet has a net moment or is an antiferromagnet in 158 of 184, missed measured ordered moments by 0.3 μB on average, and gave an order to 10 of 11 that really have none."}, "notes": ["The moments are spins alone, and a site's is that within a sphere whose radius is about 0.4 of its atom's shortest bond.", "The values with spin–orbit coupling rest on a further run, with no atom moved and the spins started along c. All the others leave it out.", "Few compounds of Pa have been made, so a missing competing phase is likelier than usual.", "A partly filled 5f shell has several states in r²SCAN, and a calculation can end in one that is up to 0.1 eV per atom above the lowest, with another gap and another ranking of the magnetic orders.", "The moments on protactinium are the spins alone, without the orbital moment, which opposes the spin and is usually as large or larger. The real moments on protactinium, and their order, may be quite different, or they may vanish.", "r²SCAN puts the filled 5f levels of protactinium too high and the empty ones too low, so the real gap may be much wider than r²SCAN's, as it was by 1.5 to 2 eV in our tests of three dioxides.", "With spin–orbit coupling a gap in r²SCAN+U+rVV10 is usually too narrow, so it needn't be nearer the real one than the gap without."], "caution": "Some of these results are doubtful; see the notes after them.", "structure": {"cell": {"a": 6.359, "b": 10.951, "c": 6.346, "beta": 107.53}, "sites": [["Pa", "2a", 0, 0, 0], ["V", "2d", 0, 0.5, 0.5], ["Cl", "4i", 0.2536, 0, 0.7395], ["Cl", "8j", 0.2313, 0.3391, 0.7372]], "relaxed_in": "r²SCAN+U+rVV10 (U = 1 eV on V)", "starting_structure": "a calculated one from the Alexandria database"}, "values": {"magnetic_order": "ferromagnetic", "kind_of_order_is_decided_in_this_method": false, "net_moment_μB_per_formula_unit": 4.0, "magnetisation_T": 0.22, "site_moments_μB": {"Pa": 0.96, "V": 2.45}, "with_spin_orbit": {"sizes_of_spin_moments_μB": {"Pa": 0.89, "V": 2.45}, "net_spin_moment_μB_per_formula_unit": 3.93}, "without_it_on_the_same_k_points": {"sizes_of_spin_moments_μB": {"Pa": 0.96, "V": 2.45}, "net_spin_moment_μB_per_formula_unit": 4.0}, "list_of_orders": [{"order": "spins opposed in none of the Pa–V pairs at 3.76 Å, none at 5.12 Å, all at 6.33 Å and half of the Pa–Pa pairs at 6.34 Å", "energy_meV_per_magnetic_atom": 0.0}, {"order": "parallel spins", "energy_meV_per_magnetic_atom": 0}, {"order": "spins opposed in none of the Pa–V pairs at 3.76 Å, all at 5.12 Å, half at 6.33 Å and 3/4 of the Pa–Pa pairs at 6.34 Å", "energy_meV_per_magnetic_atom": 0.7}, {"order": "Pa opposed to V (spins opposed in all of the Pa–V pairs at 3.76 Å, all at 5.12 Å, all at 6.33 Å and none of the Pa–Pa pairs at 6.34 Å)", "energy_meV_per_magnetic_atom": 9.2}]}, "ground_state": {"method": "r²SCAN+U+rVV10", "program": "dft", "energy_above_hull_meV_per_atom": 47}, "notes_on_the_results": {"notes": ["By their coarse meshes of k-points, the list's energies can be several meV off.", "The magnetic order is undecided, since the lowest states are too close to rank with confidence. One of them has opposed spins and no net moment, and the values are for another. The pairs that Cl bridges at over 140° are Pa–Cl–V at 5.12 Å (179°).", "This is the lowest state found from 16 collinear starts. The list's distances and energies, per Pa or V atom, are from rougher runs with fewer k-points, on the structure relaxed from parallel spins. With the full k-points, and relaxed only where that promised a gain, the best other state lies within 0.1 meV per Pa or V atom of it. In the rougher runs, an opposed order at +0.7 meV per Pa or V atom has a gap in r²SCAN+U+rVV10 that is 0.09 eV wider than parallel spins'. The list leaves out further states, from +3.9 up."]}}